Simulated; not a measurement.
{"formula": "La4Ni3O10", "space_group": "Cmce", "property": "magnetic ordering temperature, exchange couplings and magnons", "method": {"name": "r²SCAN linear response, with a classical Monte Carlo", "program": "The DFT code and UppASD 6.0.2"}, "notes": ["These values belong to the calculated collinear order, which may well not be the real one, and another order would have others.", "The spins are turned slightly, with all the electrons free to relax, and the energy is mapped on E = −Σ J e·e over pairs of unit vectors, so a positive J favours parallel spins.", "The response leaves out the U with which the crystal was relaxed.", "The model leaves out anisotropy, which can hold a collinear order against a small gain.", "The Curie–Weiss temperature is much rougher than an ordering temperature, and can have the wrong sign where couplings compete.", "A coupling's neighbours are the number of such pairs that an atom of its first site has, on average.", "An element's sites are numbered as they come in the structure.", "The remaining notes are on the crystal's structure and ground state.", "r²SCAN+U can choose the wrong magnetic order, or give one to a crystal that really has none."], "caution": "Some of these results are doubtful; see the notes after them.", "structure": {"cell": {"a": 5.423, "b": 27.914, "c": 5.519}, "sites": [["La", "8f", 0, 0.0678, 0.4983], ["La", "8f", 0, 0.1989, 0.4891], ["Ni", "4a", 0, 0, 0], ["Ni", "8f", 0, 0.1388, 0.9979], ["O", "8e", 0.25, 0.0101, 0.25], ["O", "8e", 0.25, 0.1323, 0.25], ["O", "8e", 0.25, 0.3533, 0.25], ["O", "8f", 0, 0.0675, 0.9359], ["O", "8f", 0, 0.2165, 0.0443]], "relaxed_in": "r²SCAN+U (U = 2.4 eV on Ni)", "starting_structure": "a measured one from the Crystallography Open Database"}, "values": {"curie_temperature_K": null, "mean_field_temperature_K": 548, "curie_weiss_temperature_K": 352, "model_keeps_the_order": false, "magnon_bandwidth_meV": null, "mean_spins_with_what_they_induce_μB": {"Ni1": 1.03, "Ni2": 1.49}, "chief_couplings": [{"pair": "Ni2–Ni2", "distance_Å": 3.85, "neighbours": 2, "J_meV": 23.9}, {"pair": "Ni2–Ni2", "distance_Å": 3.89, "neighbours": 2, "J_meV": 19.8}, {"pair": "Ni2–Ni2", "distance_Å": 7.74, "neighbours": 1, "J_meV": -10.0}, {"pair": "Ni2–Ni2", "distance_Å": 7.74, "neighbours": 4, "J_meV": -5.5}, {"pair": "Ni2–Ni2", "distance_Å": 8.69, "neighbours": 2, "J_meV": -0.15}, {"pair": "Ni2–Ni2", "distance_Å": 8.69, "neighbours": 4, "J_meV": 0.01}, {"pair": "Ni1–Ni1", "distance_Å": 3.87, "neighbours": 4, "J_meV": 43.9}, {"pair": "Ni1–Ni1", "distance_Å": 5.52, "neighbours": 2, "J_meV": -6.6}, {"pair": "Ni1–Ni2", "distance_Å": 3.88, "neighbours": 2, "J_meV": 27.8}, {"pair": "Ni1–Ni2", "distance_Å": 5.48, "neighbours": 8, "J_meV": -2.6}]}, "ground_state": {"method": "r²SCAN+U", "program": "dft", "energy_above_hull_meV_per_atom": 0, "magnetic_order": "ferromagnetic", "kind_of_order_is_decided_in_this_method": false}, "notes_on_the_results": {"notes": ["An oxide or a halide without a gap is often a false metal, whose couplings can be far from the real crystal's.", "In this calculation it is a metal.", "All of one atom's couplings add up to: Ni1 +174, Ni2 +73.5 meV. The model fades them out between 12 and 24 Å, and each sum is of the faded ones, though the chief couplings are given whole.", "Cooled in UppASD, the model ends in a spiral or canted state, 0.07 meV per spin below this order. That gain is 0.1% of the cooled state's energy. In that state the Ni1–Ni1 pairs at 3.87 Å that are parallel in this order have a mean cosine of +0.96, and the Ni2–Ni2 pairs at 7.74 Å that are parallel in this order have a mean cosine of +0.87.", "In a classical Monte Carlo (UppASD) the cooled state orders at 92 K, against 548 K in mean field. Since that state isn't the collinear order that was calculated, only the mean-field figure, which is nearly the same for both, is given as a value. In one direction its order has next to no stiffness, since its layers or chains are hardly coupled or since couplings cancel, and a lone layer or chain of such spins never quite orders. So the Monte Carlo's figure is only an estimate: the temperature at which the order spreads across the finite sample that was simulated, or across one of its layers. Whether and where the real crystal orders would depend on its anisotropy and on quantum fluctuations, which are left out.", "The response is on a k-mesh of 243 points, with a smearing of 0.1 eV.", "A metal's distant couplings converge slowly. In our test on 142 metals of up to 16 atoms, by the force theorem, a k-mesh 1.5 times as fine, with the couplings faded out by 36 Å, changed the mean-field temperature by a median 1%. It changed those stiffnesses and magnon speeds that we would give as values by a median 3%, and one in ten by over 14%, and it reversed the order's stability against small turns in 9 of the metals.", "The remaining notes are on the crystal's structure and ground state.", "The magnetic order is undecided, since the lowest states are too close to rank with confidence.", "The crystal comes out as a metal with its U, which suits insulators: a U favours moments, and an order of charges or orbitals that would open a gap can be missed."]}, "run_times": {"this_property": ["r²SCAN single point (34 atoms, 40 k-points, spin-polarised, light settings): 20 s on 16 vCPUs (AMD EPYC).", "r²SCAN single point with exchange couplings (34 atoms, 243 k-points, spin-polarised): 16 min on 16 vCPUs (Intel Xeon).", "UppASD, classical Heisenberg Monte Carlo temperature scan with the model's ground state and spin waves (6 spins and 2,476 couplings per cell, supercells of some thousands of spins): 20 min on 2 vCPUs (Intel Xeon).", "UppASD, classical Heisenberg Monte Carlo temperature scan with the model's ground state and spin waves, repeated with runs 16 times as long (6 spins and 2,476 couplings per cell, supercells of some thousands of spins): 29 min on 16 vCPUs (AMD EPYC).", "Together these used 13 vCPU-hours."]}}